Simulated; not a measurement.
{"formula": "MnRh4CuAl2", "space_group": "P4/mmm", "property": "magnetic ground state among collinear orders", "method": {"name": "r²SCAN", "program": "dft", "known_error": "On metals of V to Ni other than oxides and halides in our tests, it told rightly whether a magnet has a net moment or is an antiferromagnet in 82 of 96, made strong magnets' net moments 14% too large on average, and gave moments to 13 of 22 that have no magnetic order. Its competing phases and elements may have used any of our builds. Put on one zero, their energies agreed within 0.13 meV per atom in nine of ten, but about one magnetic run in fifty ended in another state."}, "notes": ["The moments are spins alone, and a site's is that within a sphere whose radius is about 0.4 of its atom's shortest bond.", "Plain r²SCAN's moments in the antiferromagnetic metals that we tested were about right where the measured ones are large, but 1 to 2 μB too high where those are about 2 μB or less. Plain r²SCAN also gives moments, small or large, to many metals that have no magnetic order."], "caution": "Some of these results are doubtful; see the notes after them.", "structure": {"cell": {"a": 4.214, "c": 5.961}, "sites": [["Mn", "1a", 0, 0, 0], ["Rh", "4i", 0, 0.5, 0.252], ["Cu", "1d", 0.5, 0.5, 0.5], ["Al", "1b", 0, 0, 0.5], ["Al", "1c", 0.5, 0.5, 0]], "relaxed_in": "r²SCAN", "starting_structure": "a calculated one from the Open Quantum Materials Database"}, "values": {"magnetic_order": "antiferromagnetic", "kind_of_order_is_decided_in_this_method": true, "net_moment_μB_per_formula_unit": 0.0, "site_moments_μB": {"Mn": [3.77, -3.77], "Rh": [0.15, -0.15, 0.0]}, "list_of_orders": [{"order": "the ground state's order (spins opposed in half of the Mn–Mn pairs at 4.22 Å and all at 5.96 Å)", "energy_meV_per_magnetic_atom": -99}, {"order": "spins opposed in none of the Mn–Mn pairs at 4.22 Å and 1/3 at 5.96 Å", "energy_meV_per_magnetic_atom": -51}, {"order": "spins opposed in half of the Mn–Mn pairs at 4.22 Å and 2/3 at 5.96 Å", "energy_meV_per_magnetic_atom": -45}, {"order": "spins opposed in all of the Mn–Mn pairs at 4.22 Å and 1/3 at 5.96 Å", "energy_meV_per_magnetic_atom": -0.9}, {"order": "parallel spins", "energy_meV_per_magnetic_atom": 0}]}, "ground_state": {"method": "r²SCAN", "program": "dft", "energy_above_hull_meV_per_atom": 10}, "notes_on_the_results": {"notes": ["By their coarse meshes of k-points, the list's energies can be several meV off.", "Spins are opposed in half of the Mn–Mn pairs at 4.21 Å and in all at 5.96 Å. The spins form alternating (101) layers, 3.4 Å apart.", "This is the lowest state found from six collinear starts. The list's distances and energies, per Mn, are from rougher runs with fewer k-points, on the structure relaxed from parallel spins. With the two compared states relaxed and with the full k-points, this state lies 108 meV per Mn below parallel spins. The list leaves out further states, from +8.3 up."]}}